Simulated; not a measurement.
{"formula": "Ca2AgBiS4", "space_group": "Fmm2", "property": "point defect", "of": {"defect": "N on S's site", "site_is_one_of": [["S", "8c", 0, 0.2459, 0.4687], ["S", "8d", 0.2394, 0, 0.7117]]}, "method": {"name": "r²SCAN supercell at one k-point, searched from several starting structures in PBEsol, corrected for its size, and set against HSE06's band edges", "program": "VASP 6.6.1, with our DFT code for the band edges and the permittivity, and pydefect 0.10.1 for the correction", "known_error": "Twenty-four acceptors' levels were 0.26 eV from measured ones on average, and mostly too deep; formation energies were 0.5 eV off for Schottky and Frenkel pairs, nearly all in halides, and a like calculation of neutral oxygen vacancies was 0.8 eV off."}, "notes": ["Charges from +3 to −1 were calculated, in a supercell of 48 atoms whose images lie 10.6 Å apart. There, at one mean-value k-point, away from Γ, VASP relaxed 22 defect structures with PBEsol, and then, with r²SCAN, the best at each charge that the defect held. A relaxation stops, often at its first step in the second functional, once it is predicted to gain under 4 meV more in the first or 8 meV in the second, and that gain is counted. One that runs out of steps may have up to 50 meV left. The size correction (after Kumagai and Oba) uses a static permittivity of 26 to 71 by axis.", "The band edges are HSE06's, by our DFT code, 1.3 eV apart. Aligned by the mean electrostatic potential, HSE06's valence-band top lies 0.35 eV below r²SCAN's, and its conduction-band bottom 0.05 eV above r²SCAN's, whose gap is 0.91 eV with the supercell's settings. These values leave out spin–orbit coupling, which narrows the ground state's gap by 0.68 eV. Unless it is said below, a deep level stays put while those edges move, so its depth changes by that edge's shift.", "Only the nearest neighbours are listed, so longer bonds may be left out.", "The remaining notes are on the crystal's structure and ground state.", "The ground state's two gaps alone don't show whether spin–orbit coupling has inverted the bands.", "r²SCAN puts Cu's and Ag's filled d levels too high, so such a compound's gap is typically 0.6 to 1.1 eV too narrow, and can close.", "With spin–orbit coupling a gap in r²SCAN is usually too narrow, unless the bands are inverted, so it needn't be nearer the real one than the gap without."], "caution": "Some of these results are doubtful; see the notes after them.", "structure": {"cell": {"a": 8.003, "b": 11.466, "c": 8.03}, "sites": [["Ag", "4a", 0, 0, 0], ["Ca", "8b", 0.25, 0.25, 0.2178], ["Bi", "4a", 0, 0, 0.4846], ["S", "8c", 0, 0.2459, 0.4687], ["S", "8d", 0.2394, 0, 0.7117]], "relaxed_in": "r²SCAN", "starting_structure": "a calculated one from the Alexandria database"}, "values": {"stable_charges": null, "transition_levels": null, "formation_energy_with_fermi_level_at_valence_band_top_eV": null, "formation_energy_with_fermi_level_in_mid_gap_eV": null}, "ground_state": {"method": "r²SCAN", "program": "our DFT code", "energy_above_hull_meV_per_atom": 13, "magnetic_order": "none"}, "notes_on_the_results": {"notes": ["The defect's levels aren't settled, since at a charge of +1 the whole cell rearranged. Started from the same rearrangement, the perfect supercell gains nothing that matters in PBEsol, so the rearrangement is the defect's own, and reaches too far for this cell.", "The study goes on without counting those runs of the defect, so none of the numbers below is settled. As the Fermi level rises through the gap, the defect's charge goes from 0 to −1. (0/−1) lies 0.32 eV above the valence-band top and 0.99 eV below the conduction-band bottom: its hole traps itself on and around one Ag (one with 5 S neighbours). That comes from the closed shell's own orbital, counted from the band edge, which avoids the self-interaction that spreads such a carrier. This level moves with that edge, so HSE06's shift is no part of its depth. In our tests a carrier that spreads this far over its neighbours came out 0.2 to 0.3 eV too deep in a cell of the usual size. So this acceptor may really be shallow.", "At a charge of −1, it has 1 Bi at 2.16 Å and 4 Ca at 2.61 Å, where S had 1 Bi at 2.82 Å, 4 Ca at 2.83 Å and 1 Ag at 2.92 Å (of which 1 Ag is now 3.51 Å away), and lies 0.3 Å off the site. At a charge of 0 the defect has the trapped hole. 31% of its orbital is on one Ag, with 35% in all on three S, 11% on one N and 8% on one Bi, up to 5.6 Å away. The Ag's 5 bonds to S, of 2.59 to 3.06 Å, change by between −0.44 and +0.22 Å. The Ag moves 0.23 Å relative to those neighbours.", "Formation energy, not settled: 3.66 eV with the Fermi level in mid-gap (4.00 eV at the valence-band top and 3.01 eV at the conduction-band bottom), under the conditions of growth that favour the defect most, with chemical potentials, counted from the elements at 0 K, of −1.03 eV for N and −0.39 eV for S, in equilibrium with elemental Ag, N₂ gas at 1000 K and 1 bar, solid AgBiS₂ from our own calculations and solid AgBi₃S₅ from the Materials Project. These energies put the crystal 13 meV per atom above its competing phases of other formulas, which is within the functional's error, so it is taken as level with them, which narrows the chemical potentials' range or fixes them.", "At a charge of 0 the defect can capture an electron from the conduction-band bottom, which frees 0.99 eV. Its luminescence isn't settled, since its levels aren't, so these numbers are only for information. The atoms then move, by 9.0 amu^½ Å in mass-weighted distance, and give 0.33 eV to phonons, so the emission peaks at 0.66 eV. Of that relaxation, 0.18 eV is the correction for the cell's size, mostly for the ions' polarisation beyond it. The motion and its forces are only those within the cell. By the forces that set off that motion, the phonons' mean energy is 27 meV, and so the Huang–Rhys factor is 12. That makes the band 0.22 eV wide at half its height in the cold, and 0.32 eV at 300 K. The two states' parabolas cross 0.33 eV up, which is the classical barrier to capture without light. Any error in HSE06's gap passes into these energies.", "At a charge of +3, +2, +1 and −1 at least one starting structure didn't settle, or rearranged the whole cell, and is left out. It didn't settle on every site, so a lower one may have been missed.", "These further numbers aren't settled. A state at a charge of +1 isn't counted, since the whole cell rearranged. If it is counted, then by r²SCAN's own states, at +3, +2, +1, 0 and −1, without the trapped one, the uncounted state at a charge of +1 misses being stable by 0.62 eV."]}, "run_times": {"this_property": ["Our DFT code, r²SCAN single point (8 atoms, 4×4×4 k-mesh): 14 s on 4 vCPUs (AMD EPYC).", "Our DFT code, HSE06 single point with band energies (8 atoms, 75 k-points, bands at 7 k-points): 79 s on 16 vCPUs (AMD EPYC).", "Our DFT code, HSE06 single point (8 atoms, 75 k-points): 37 s on 16 vCPUs (AMD EPYC).", "Our DFT code, r²SCAN single point with band energies (8 atoms, 5×5×5 k-mesh, bands at 4 k-points): 10 s on 4 vCPUs (AMD EPYC).", "Our DFT code, r²SCAN DFPT Γ-point phonons, permittivity and Born charges with their ground state (8 atoms, 128 k-points, 9×9×9 k-mesh for the density and further k-points of its own for the field's response): 2.1 min on 16 vCPUs (AMD EPYC).", "Our DFT code, r²SCAN DFPT Γ-point phonons with their ground state (8 atoms, 432 k-points): 50 s on 16 vCPUs (AMD EPYC).", "pydefect, finite-size charge corrections, 35 runs: 2 to 4 s each on 4 vCPUs, summing to 97 s.", "Its runs, timed or not, include those on the perfect crystal, and any on an element, but not those behind its hull of competing phases."]}}